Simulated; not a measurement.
{"formula": "PbO", "space_group": "Pbcm", "property": "Pockels effect", "method": {"name": "the symmetry of the structure as r²SCAN+rVV10 relaxed it, within 0.03 Å", "program": "dft", "known_error": "It is exact for that structure, but the relaxation can lose a weak distortion, and can't find one that the starting structure's symmetry forbids."}, "notes": ["The values leave out spin–orbit coupling.", "The remaining notes are on the crystal's structure and ground state.", "The crystal's relaxation began in space group Pca2_1 with 8 atoms in the primitive cell, and ended within 0.03 Å of the higher symmetry of space group Pbcm.", "The gap in r²SCAN+rVV10 is typically 20 to 30% too narrow, by our tests.", "With spin–orbit coupling a gap in r²SCAN+rVV10 is usually too narrow, so it needn't be nearer the real one than the gap without."], "values": {"largest_r_pm_per_V": 0.0, "largest_n3r_pm_per_V": 0.0, "largest_n3r_over_the_permittivity_along_the_field_pm_per_V": 0.0}, "structure": {"cell": {"a": 5.93, "b": 5.508, "c": 4.707}, "sites": [["Pb", "4d", 0.2298, 0.0109, 0.25], ["O", "4d", 0.133, 0.407, 0.25]], "relaxed_in": "r²SCAN+rVV10", "starting_structure": "a calculated one from the Materials Project"}, "ground_state": {"method": "r²SCAN+rVV10", "program": "dft", "energy_above_hull_meV_per_atom": 0, "magnetic_order": "none"}, "notes_on_the_results": {"notes": ["It is zero, since the crystal has an inversion centre."]}}